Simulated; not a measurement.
{"formula": "LaPdSbO6", "space_group": "P312", "property": "Seebeck coefficient against doping and temperature", "of": {"carriers": "holes"}, "method": {"name": "Boltzmann equation at a constant relaxation time, on HSE06's bands with spin–orbit coupling, as our own script fitted them to its levels and r²SCAN's", "program": "The DFT code and BoltzTraP2 26.3.1", "known_error": "In our only tests with gaps over 1 eV in r²SCAN, on three oxides and TiCoSb, whose gaps reach 2.2 eV, it fell short of all 14 measured coefficients, typically by a third."}, "notes": ["BoltzTraP2 interpolated the bands from 84 k-points that symmetry leaves distinct, and misses further points near the edges by about 2 meV.", "Each mass is that of one parabolic band with as many holes and the same conductivity or Seebeck coefficient.", "The values without an axis are for grains of all orientations side by side.", "While one sign of carrier conducts, the coefficient depends on how the relaxation time changes with energy, and not on its length. The second set of values has scattering in proportion to the density of states, which in doped crystals missed measurements by more, nearly always falling short, and sometimes had the wrong sign.", "Doping only moves the Fermi level in the static crystal's bands, which is crude at 10²¹ per cm³. Phonon drag and polarons are left out, and whether the crystal can be so doped or so heated isn't calculated.", "The remaining notes are on the crystal's structure and ground state.", "In our tests on compounds of Rh, Ir, Pd, Pt or Au with oxygen or a halogen, the gap in r²SCAN was typically 30 to 50% narrower than HSE06's, which may itself be too wide."], "caution": "Some of these results are doubtful; see the notes after them.", "values": {"net_doping_per_cm3": [1e+18, 1e+19, 1e+20, 1e+21], "seebeck_coefficient_microvolt_per_K": {"300 K": [686, 488, 298, 149], "600 K": [802, 604, 407, 218], "900 K": [847, 649, 451, 255]}, "seebeck_coefficient_with_scattering_by_density_of_states_microvolt_per_K": {"300 K": [583, 385, 195, 46], "600 K": [707, 509, 313, 136], "900 K": [778, 579, 382, 194]}, "seebeck_coefficient_by_axis_microvolt_per_K": {"a": {"300 K": [678, 480, 291, 150], "600 K": [804, 606, 409, 221], "900 K": [848, 650, 452, 256]}, "c": {"300 K": [696, 499, 307, 148], "600 K": [800, 602, 405, 214], "900 K": [846, 647, 449, 253]}}, "conductivity_over_relaxation_time_1e18_per_ohm_m_s": {"300 K": [0.008, 0.08, 0.78, 6.7], "600 K": [0.0056, 0.056, 0.56, 5.1], "900 K": [0.0044, 0.043, 0.43, 4.1]}, "conductivity_over_relaxation_time_by_axis_1e18_per_ohm_m_s": {"a": {"300 K": [0.0068, 0.068, 0.66, 5.4], "600 K": [0.0047, 0.047, 0.47, 4.3], "900 K": [0.0037, 0.037, 0.37, 3.5]}, "c": {"300 K": [0.01, 0.1, 1.0, 9.3], "600 K": [0.0075, 0.074, 0.74, 6.8], "900 K": [0.0057, 0.057, 0.57, 5.4]}}, "fermi_level_below_the_valence_band_top_eV": {"300 K": [-0.13, -0.07, -0.01, 0.07], "600 K": [-0.35, -0.23, -0.11, 0.02], "900 K": [-0.59, -0.41, -0.23, -0.04]}, "conductivity_mass_in_electron_masses": {"300 K": [3.5, 3.5, 3.6, 4.2], "600 K": [5.0, 5.0, 5.1, 5.5], "900 K": [6.5, 6.5, 6.5, 6.9]}, "seebeck_mass_in_electron_masses": {"300 K": [4.4, 4.5, 4.7, 6.1], "600 K": [5.5, 5.5, 5.5, 5.6], "900 K": [5.2, 5.2, 5.1, 5.1]}, "highest_power_factor_over_relaxation_time_1e10_W_per_m_K2_s": {"300 K": 15, "600 K": 24, "900 K": 27}, "doping_at_that_power_factor_per_cm3": {"300 K": 1e+21, "600 K": 1e+21, "900 K": 1e+21}, "seebeck_coefficient_at_that_power_factor_microvolt_per_K": {"300 K": 149, "600 K": 218, "900 K": 255}, "gap_of_these_bands_eV": 3.5}, "structure": {"cell": {"a": 5.232, "c": 5.237}, "sites": [["La", "1a", 0, 0, 0], ["Pd", "1d", "1/3", "2/3", 0.5], ["Sb", "1f", "2/3", "1/3", 0.5], ["O", "6l", 0.3673, 0.0014, 0.7107]], "relaxed_in": "r²SCAN", "starting_structure": "a calculated one, made by putting other elements into a structure from the Materials Project or the Crystallography Open Database and relaxing it with the learned potential PET-OMat"}, "ground_state": {"method": "r²SCAN", "program": "dft", "energy_above_hull_meV_per_atom": 0, "magnetic_order": "none"}, "notes_on_the_results": {"notes": ["The bands are r²SCAN's, corrected by a fit to HSE06's own levels at 43 k-points. Near the edges the fit misses a point that is left out of it by about 5 meV, on average.", "The bands have a gap of 3.50 eV, against a gap of 2.19 eV in r²SCAN with spin–orbit coupling. HSE06 places f bands only roughly, so these results would be unreliable if the narrow f bands of La lay near a band edge, which this calculation doesn't tell.", "Within 0.3 eV of their top, the valence bands have maxima at a point near k = (0.33, 0.33, 0.01) (2 valleys, in one spin–orbit branch), at M (one valley, in one spin–orbit branch, 0.08 eV lower), at a point near k = (0.33, 0.33, 0.35) (2 valleys, in one spin–orbit branch, 0.09 eV lower) and at a point near k = (0.33, 0.33, 0.24) (2 valleys, 0.18 eV lower). Here k is in the reciprocal axes of the conventional cell. Valleys with a barrier of under 15 meV between them count as one. Where the coupling parts the spins, a valley that is named for a point may lie beside it.", "The highest power factor is sought among the dopings of 10¹⁷ to 10²¹ per cm³ that give the coefficient the carriers' own sign, and leave the Fermi level within 0.5 eV of the gap. At 300, 600 and 900 K it is still rising at one of those limits."]}, "run_times": {"this_property": ["r²SCAN+SOC single point with band energies, 2 runs (9 atoms, 81 k-points): 13 s (bands at 44 k-points) and 13 s (bands at 53 k-points) on 16 vCPUs (AMD EPYC).", "r²SCAN+SOC single point with band energies, 2 runs (9 atoms, 81 k-points): 21 s (bands at 13 k-points) and 23 s (bands at 19 k-points) on 4 vCPUs (AMD EPYC).", "Gaussian-process model of a hybrid's correction to the bands, 3 runs: 1 to 2 s each on 4 vCPUs (Intel Xeon), summing to 4 s.", "HSE06+SOC single point with band energies, 2 runs (9 atoms, 4×4×4 k-mesh, light settings): 2.4 min (bands at 12 k-points) and 2.5 min (bands at 18 k-points) on 16 vCPUs (AMD EPYC).", "BoltzTraP2, band interpolation and Boltzmann transport (9 atoms, 18 bands, 84 irreducible k-points): 11 s on 4 vCPUs (Intel Xeon).", "BoltzTraP2, band interpolation and search for valleys (9 atoms, 18 bands, 84 irreducible k-points): 2 s on 4 vCPUs (Intel Xeon).", "Together these used 89 vCPU-minutes."]}}